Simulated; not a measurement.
{"formula": "TcBr3", "space_group": "Pmmn", "property": "electric field gradients and quadrupole couplings", "method": {"name": "r²SCAN+rVV10", "program": "dft", "known_error": "In our tests on 74 crystals, none a known magnet or with a U, 83 quadrupole couplings lay typically 10% from the measured ones, but small ones can be far off, and in four salts with nearly degenerate d orbitals Fe's Mössbauer splittings were mostly 1.6 to 3 times too large."}, "notes": ["The gradients are for atoms at rest. Vzz is the tensor's principal value of largest size. A coupling is the size of eQVzz/h, for the isotope's tabulated quadrupole moment Q (Stone, IAEA, INDC(NDS)-0833, 2021). A site's number counts its element's sites in the structure's order.", "The gradients are those of the magnetic state, whose order, uneven filling of the orbitals or slight distortion can give a site a gradient or an asymmetry that the structure's symmetry forbids. Where it makes a site's atoms differ, the largest is given. An NQR line leaves out the hyperfine field of that order, which would split it.", "The remaining notes are on the crystal's structure and ground state.", "A real form can lie above another if it is made at high pressure or temperature. DFT can also misrank two forms, as r²SCAN puts rutile above anatase, and hcp Co above bcc.", "Without a U, the gap in r²SCAN+rVV10 of a compound with moments on an open d shell can be several times too narrow.", "r²SCAN+rVV10 can choose the wrong magnetic order, or give one to a crystal that really has none."], "caution": "The crystal's structure or ground state is in some doubt; see the notes after the results.", "structure": {"origin_choice": 2, "cell": {"a": 6.026, "b": 11.197, "c": 6.47}, "sites": [["Tc", "4f", 0.023, 0.25, 0.242], ["Br", "2a", 0.25, 0.25, 0.9167], ["Br", "2b", 0.25, 0.75, 0.4559], ["Br", "4e", 0.25, 0.0869, 0.404], ["Br", "4e", 0.25, 0.599, 0.9086]], "relaxed_in": "r²SCAN+rVV10", "starting_structure": "a measured one from the Crystallography Open Database"}, "values": {"sites": {"Tc": {"Vzz_1e21_V_per_m2": 13.4, "asymmetry": 0.68, "isotope": "99Tc", "quadrupole_coupling_size_MHz": 41.8, "highest_NQR_line_MHz": 6.69}, "Br1": {"Vzz_1e21_V_per_m2": -33.5, "asymmetry": 0.32, "Vzz_axis": "along b", "isotope": "79Br", "quadrupole_coupling_size_MHz": 250, "highest_NQR_line_MHz": 127}, "Br2": {"Vzz_1e21_V_per_m2": -32.2, "asymmetry": 0.12, "Vzz_axis": "along b", "isotope": "79Br", "quadrupole_coupling_size_MHz": 240, "highest_NQR_line_MHz": 120}, "Br3": {"Vzz_1e21_V_per_m2": -33.3, "asymmetry": 0.33, "Vzz_axis": "at 90° to its shortest bond (to Tc)", "isotope": "79Br", "quadrupole_coupling_size_MHz": 249, "highest_NQR_line_MHz": 126}, "Br4": {"Vzz_1e21_V_per_m2": -31.9, "asymmetry": 0.12, "Vzz_axis": "at 89° to its shortest bond (to Tc)", "isotope": "79Br", "quadrupole_coupling_size_MHz": 238, "highest_NQR_line_MHz": 119}}}, "ground_state": {"method": "r²SCAN+rVV10", "program": "dft", "energy_above_hull_meV_per_atom": 31, "magnetic_order": "antiferromagnetic"}, "notes_on_the_results": {"notes": ["By Löwdin's projections, Br1's p orbital along the axis of Vzz holds 1.93 electrons, and the two across it 1.64 each on average; Br2's p orbital along the axis of Vzz holds 1.93 electrons, and the two across it 1.66 each on average; Br3's p orbital along the axis of Vzz holds 1.93 electrons, and the two across it 1.64 each on average. These counts move charge from anions to cations, so they compare only between sites with like neighbours, and to about 0.03 electron. In our tests such counts followed large changes of a gradient, but not always those of about 10%.", "The remaining notes are on the crystal's structure and ground state.", "Another structure of this formula, one built by analogy with a form of TcCl₃, in space group R-3m, lies 22 meV per atom below the crystal.", "In its magnetic order, a distortion shifts atoms by up to 0.04 Å, which is averaged out in the structure that is given."]}, "run_times": {"this_property": ["r²SCAN+rVV10 single point with electric field gradients (32 atoms, 45 k-points, spin-polarised): 2.1 min on 16 vCPUs (AMD EPYC).", "r²SCAN+rVV10 single point (32 atoms, 45 k-points, spin-polarised): 2.7 min on 16 vCPUs (AMD EPYC).", "Together these used 77 vCPU-minutes."]}}